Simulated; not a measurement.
{"formula": "C13H13Br3O3", "space_group": "P-1", "property": "refractive index and optical absorption", "method": {"name": "r²SCAN+rVV10 by independent particles, moved to HSE06's gap, without excitons, local fields, phonons or spin–orbit coupling", "program": "dft", "known_error": "In our tests on three crystals of molecules or rare-gas atoms the refractive index was 6 to 9% too high, partly because their relaxed cells are denser than the measured ones."}, "notes": ["The onsets rest on HSE06's gap, which is too narrow in such crystals, and leave out excitons, which lower a real edge and so take back much of that error, or reverse it. In our two tests, that gap lay 0.3 and 0.4 eV above the measured edge of absorption.", "Coordinates of k are in the reciprocal axes of the conventional cell.", "The remaining notes are on the crystal's structure and ground state.", "In a crystal of molecules, the gap in r²SCAN+rVV10 was typically 35 to 45% narrower than by G₀W₀ in our tests."], "structure": {"cell": {"a": 6.622, "b": 9.395, "c": 12.315, "alpha": 98.76, "beta": 104.48, "gamma": 105.93}, "sites": [["C", "2i", 0.0197, 0.1978, 0.2184], ["C", "2i", 0.0297, 0.5958, 0.3203], ["C", "2i", 0.064, 0.3038, 0.336], ["C", "2i", 0.0465, 0.5966, 0.2142], ["C", "2i", 0.1083, 0.2999, 0.1442], ["C", "2i", 0.1723, 0.2253, 0.0461], ["C", "2i", 0.2459, 0.5954, 0.3964], ["C", "2i", 0.2286, 0.1647, 0.6122], ["C", "2i", 0.2682, 0.4372, 0.3535], ["C", "2i", 0.2743, 0.5952, 0.2179], ["C", "2i", 0.2942, 0.4377, 0.2313], ["C", "2i", 0.3546, 0.0599, 0.5846], ["C", "2i", 0.4082, 0.6938, 0.3433], ["H", "2i", 0.0289, 0.6607, 0.8931], ["H", "2i", 0.0803, 0.4093, 0.8628], ["H", "2i", 0.0322, 0.1322, -0.0143], ["H", "2i", 0.1148, 0.4114, 0.6523], ["H", "2i", 0.0737, 0.1457, 0.5461], ["H", "2i", 0.2017, 0.1649, 0.6963], ["H", "2i", 0.2293, 0.3091, -0.0012], ["H", "2i", 0.2784, 0.6319, 0.4891], ["H", "2i", 0.3061, 0.1811, 0.0783], ["H", "2i", 0.32, 0.9584, 0.6186], ["H", "2i", 0.3306, 0.0281, 0.4921], ["H", "2i", 0.4088, 0.4206, 0.4123], ["H", "2i", 0.4568, 0.4344, 0.2294], ["O", "2i", 0.0467, 0.7153, 0.6002], ["O", "2i", 0.3775, 0.3105, 0.6148], ["O", "2i", 0.4201, 0.8466, 0.3559], ["Br", "2i", 0.1966, 0.0642, 0.2616], ["Br", "2i", 0.288, 0.9243, 0.8518], ["Br", "2i", 0.3782, 0.6649, 0.0948]], "relaxed_in": "r²SCAN+rVV10", "starting_structure": "a measured one from the Crystallography Open Database"}, "values": {"refractive_index_at_long_wavelengths": 1.71, "electronic_permittivity": 2.92, "refractive_index_at_589_nm": 1.73, "refractive_index_at_589_nm_by_polarisation": {"at 36° from b": 1.7, "at 47° from a": 1.74, "at 40° from c": 1.76}, "birefringence_at_long_wavelengths": 0.059, "birefringence_at_589_nm": 0.063, "abbe_number": 44, "onset_of_direct_absorption_at_1_per_μm_eV": 4.53, "onset_above_band_gap_eV": 0.14, "onset_of_direct_absorption_at_10_per_μm_eV": 6.07, "direct_absorption_at_589_nm_per_μm": 0, "efficiency_of_an_ideal_solar_cell_0.5_μm_thick_by_direct_absorption_percent": 0.0}, "ground_state": {"method": "r²SCAN+rVV10", "program": "dft", "energy_above_hull_meV_per_atom": 275, "magnetic_order": "none"}, "notes_on_the_results": {"notes": ["Every transition is moved up by 1.18 eV, which makes the least direct gap 4.39 eV, as in HSE06. That is also its band gap.", "The transition across r²SCAN+rVV10's least direct gap, at the zone-boundary point k = (−0.5, 0.5, 0.5), is weak: its Kane energy 2|p|²/m is 0.05 eV, as a mean over polarisations. The first transition at that point whose mean Kane energy is 1 eV or more lies 2.08 eV higher.", "Some polarisation reaches 1 per μm at 4.41 eV, and at 4.63 eV all of them do, a spread of 0.22 eV. The first polarisation lies at 36° from b and the last at 49° from a, 30° apart.", "Up to 11 eV, the mean ε₂, smoothed by 0.1 eV, has peaks of 2.1 at 6.6 eV, 2.2 at 8.7 eV and 3.7 at 9.6 eV."]}, "run_times": {"this_property": ["HSE06 single point with band energies (64 atoms, 12 k-points, bands at 7 k-points): 39 s on 32 vCPUs (Intel Xeon).", "r²SCAN+rVV10 single point with independent-particle optics (64 atoms, 30 k-points, 266 bands, k·p interpolation between the k-points): 2.4 min on 16 vCPUs (Intel Xeon).", "r²SCAN+rVV10 single point with independent-particle optics (64 atoms, 30 k-points, 1 k-point for the optics, 92 empty bands): 39 s on 16 vCPUs (AMD EPYC).", "Together these used 69 vCPU-minutes."]}}